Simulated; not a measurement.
{"formula": "YScPt4Si2", "space_group": "Amm2", "property": "optical response and colour of a metal", "method": {"name": "r²SCAN", "program": "dft", "known_error": "In our tests on 21 metals, its reflectance near 633 nm missed the measured one by 4 percentage points in the median, but by 19 to 28 in copper, TiN and AuAl₂, and in an earlier test by 38 in VN."}, "notes": ["The spectrum is that of independent particles, without local fields or spin–orbit coupling. The free electrons' damping isn't calculated, but taken as 0.1 eV. The transitions between bands are smeared by 0.1 eV, and their lifetimes, which would smooth peaks and dips, are left out.", "A reflectance is a flat surface's at normal incidence, and the colour is that of its mirror reflection in daylight. They and ε are means over polarisations. The film is free-standing and has that mean ε, and the sunlight is AM1.5G. The sphere is far smaller than the wavelength, and a value for a range is a mean over photon energy.", "The lowest plasmon is taken as the first energy at which ε₁ rises through zero with an ε₂ under 2, or under 5 if that zero is sharp. The strongest peak of energy loss can lie far higher. Over 8 eV ε₁ often grazes zero, so the plasmon can be many eV wide, and another zero could have counted. Its energy hasn't been tested against measurement."], "structure": {"cell": {"a": 7.007, "b": 3.807, "c": 9.96}, "sites": [["Y", "2a", 0, 0, 0], ["Sc", "2b", 0.5, 0, 0.1032], ["Pt", "4c", 0.2044, 0, 0.6951], ["Pt", "4c", 0.3022, 0, 0.4113], ["Si", "2a", 0, 0, 0.2828], ["Si", "2b", 0.5, 0, 0.8216]], "relaxed_in": "r²SCAN", "starting_structure": "a calculated one from the Open Quantum Materials Database"}, "values": {"unscreened_plasma_energy_of_free_electrons_eV": 3.66, "least_unscreened_plasma_energy_over_polarisations_eV": 2.79, "polarisation_of_plasmon_and_onset": "along b", "lowest_plasmon_eV": 17.64, "interband_onset_eV": null, "reflectance_percent": {"450 nm": 50, "550 nm": 49, "633 nm": 47, "650 nm": 47}, "permittivity_at_633_nm": {"ε1": 13, "ε2": 19}, "interband_ε2": {"0.5 eV": 16, "0.75 eV": 14, "1 eV": 12, "1.25 eV": 16, "1.5 eV": 17, "2 eV": 19, "3 eV": 17, "5 eV": 9.4}, "colour_CIELAB": {"L*": 75, "a*": -1, "b*": -1, "C*": 1}, "sunlight_absorbed_by_an_opaque_piece_percent": 51, "daylight_through_a_10_nm_film_percent": 21, "width_of_hyperbolic_range_eV": 0.0, "absorption_of_a_small_sphere_in_water_um2_per_um3": {"400 to 700 nm": 11, "700 to 1350 nm": 5.2}, "mean_interband_ε2_from_800_to_2500_nm": 15}, "ground_state": {"method": "r²SCAN", "program": "dft", "energy_above_hull_meV_per_atom": 26, "magnetic_order": "none"}, "notes_on_the_results": {"notes": ["The free electrons' plasma energy is 3.66 eV (2.8 along a, 4.8 along b and 3.0 along c). The plasmon is given for light polarised along b, where the crystal conducts best. That polarisation's ε₁ first rises through zero at 1.09 eV, but with an ε₂ of 12 that is too damped to count as a plasmon. The lowest zero that is sharp, or has little loss, is the plasmon at 17.64 eV.", "Up to 8 eV, the mean ε₂ of the transitions between bands has a local peak of 21 at 2.2 eV. For light polarised along b, the ε₂ of the transitions between bands is already over 1 at 0.3 eV, the lowest energy that is looked at, so no onset is given. A clear window, in which it stays under 1 just above the plasmon, is looked for only where the plasmon lies under 5 eV.", "At 633 nm, by axis, ε is 15 + 18i along a, 7.9 + 13i along b and 15 + 26i along c. Depending on the polarisation, it reflects 47% along a, 40% along b and 53% along c, a contrast of 13 points.", "The absorption of a small sphere of it in water has no strong, clear peak between 0.5 and 5 eV, but rises to 51 μm² per μm³ by 5 eV. The sphere's plasmon needs ε₁ near −3.5 and a small ε₂.", "From 4.94 eV to 6.41 eV, ε₁ is negative for one polarisation and positive for another, and that is the widest of several such stretches. But to count as hyperbolic it has to be larger in size than ε₂ in both, and no such range is 0.05 eV wide. Within that stretch it comes nearest at 6.08 eV, where ε is −1.5 + 7.8i along a, −0.27 + 8.1i along b and 0.95 + 6.2i along c."]}, "run_times": {"this_property": ["r²SCAN single point with independent-particle optics (8 atoms, 432 k-points, 216-point k-mesh for the optics, 122 bands, k·p interpolation between the k-points): 79 s on 4 vCPUs (AMD EPYC)."]}}